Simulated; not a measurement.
{"subject": "Diffusion of one Co adatom at a B step (with a triangular microfacet) of Ni(111)", "series": ["Adatoms at a B step (with a triangular microfacet) of Ni(111), in which the adatom changes", "Co adatoms at a B step (with a triangular microfacet) of metals' close-packed faces, in which the substrate's metal changes"], "substrate": "The cell has Ni₉₆ and one adatom, in 10.05 × 11.79 Å at 90°, and is 24.6 Å high. It was cut from the fcc crystal (a = 3.554 Å in RPBE), with close-packed rows along x, and its lowest 48 atoms are held. The slab is the vicinal (3 3 2) face, whose straight steps have no kinks and lie only five or six rows apart. In RPBE the slab's moments of over 0.3 μB are all parallel. The clean slab was relaxed in each semilocal method, also from one random shake, which found nothing lower by over 0.02 eV. No other reconstruction was tried, whatever the real face does.", "method": {"RPBE": "Plane-wave PAW in the DFT code, with a cutoff of 420 eV (the middle of a smooth one), 3 × 3 k-points centred on Γ, Gaussian smearing of 0.15 eV extrapolated to zero, and a dipole correction. Spin is collinear, with a free moment. Each site and saddle is converged to 0.03 eV/Å on DFT's own forces, and each saddle's DFT curvature along its path is negative or nearly zero, unless a doubt says otherwise. Forces had an SCF tolerance of 1e-6 eV an atom, which is looser than the default. Each energy had the default, and the program's search for lower electronic states. In a magnetic slab that search keeps the order of the slab's moments.", "r²SCAN+rVV10": "Converged in the same way at its own lattice constant (-2.5%), with a cutoff of 510 eV. RPBE's points didn't give its barriers, so it had a search of its own, from those paths.", "search": "The learned potential PET-OMat-S v1.0.0, corrected to this case's 36 RPBE points, proposed the structures. From 17 unlike places it found 6 sites and traced 4 paths between sites, and 3 exchanges with one surface atom, of which DFT followed the lowest if it came within about 0.6 eV of the hops. Every energy here is DFT's, but which sites a saddle joins, and the stability of each point in other directions, rest on that corrected potential.", "left_out": "The energies have no zero-point or thermal part, and no spin–orbit coupling. The cell is neutral, and the surface has no defects but those named."}, "known_errors": ["Against 5 measured barriers along steps, r²SCAN+rVV10's median error is 35% (0.27 eV), and against 10 measured Ehrlich–Schwoebel barriers it is 0.15 eV (120% of their mean size), with 0.68 eV the worst. PBEsol's are 39% and 136%, and RPBE's 30% and 98%. Always guessing the median measured value would err by 18% and 0.05 eV (44%), so both miss our marks. It was noticed afterwards that one measured descent probably counts from a trap at the step's brink. Counted so, r²SCAN+rVV10's median error falls to 0.10 eV (85%), which still misses. Real steps have kinks, at which descent can be easier. On flat faces, mostly of metals, r²SCAN+rVV10's barriers have a median error of 26% against 87 measurements, which misses our mark of 20%.", "Against 26 measured adsorption energies of metal atoms, nearly all on metals, r²SCAN+rVV10's median error is 26% (0.53 eV; always guessing the measured median gives 15%), and it binds too strongly in 21. That misses our mark of 10%.", "A harder search from other starts, begun on another potential, was made for 7 random cases of this sort (1 slower one had not ended, and may do worse). It changed none of 27 barriers by over 0.03 eV, and 1 more had a value in only one of the searches. Rearranged structures are only met by chance, and it met one over 0.1 eV below the usual search's lowest in none of those cases.", "In 4 random cases at steps, one more layer with a finer k-mesh and more vacuum changed barriers by a mean of 0.02 eV (4% of their mean size) and at most 0.05 eV, and adsorption energies by a mean of 0.01 eV (1% or less of their mean size) and at most 0.01 eV. It changed one case's Ehrlich–Schwoebel barriers by more, from +0.09 to -0.06 eV by a hop, and from -0.07 to -0.16 by exchange. Wider terraces weren't tried. "], "meanings": "An adsorption energy is from the clean slab and the free atom, and is negative where the atom binds. The terrace's hop runs along the step, between the first and second rows behind the edge's own. A barrier for descending counts from the lowest site at the brink, or from the terrace's if the brink has none. An Ehrlich–Schwoebel barrier is the descent's saddle less that of the terrace's hop. In an exchange the adatom takes the place of an atom of the edge, and pushes it out to the step's foot. Exchange on the terrace and along the foot isn't covered, though on some (100) faces it is the terrace's easier move.", "doubts": ["Some of these results are doubtful; see the notes after them."], "energies_eV": {"barrier for hopping on the terrace": {"RPBE": 0.103, "r²SCAN+rVV10": 0.078}, "barrier for hopping along the step's foot": {"RPBE": 0.326}, "barrier for descending by a hop": {"RPBE": 0.626, "r²SCAN+rVV10": 0.743}, "Ehrlich–Schwoebel barrier, by a hop": {"RPBE": 0.524, "r²SCAN+rVV10": 0.663}, "barrier for descending by exchange": {"RPBE": 0.171, "r²SCAN+rVV10": 0.315}, "Ehrlich–Schwoebel barrier, by exchange": {"RPBE": 0.068, "r²SCAN+rVV10": 0.236}, "energy at the step's foot, from the terrace": {"RPBE": -0.726, "r²SCAN+rVV10": -0.826}, "adsorption energy at the step's foot": {"RPBE": -3.761, "r²SCAN+rVV10": -4.376}, "adsorption energy in the rearranged structure": {"RPBE": -3.823}}, "not_found": ["r²SCAN+rVV10 has no barrier for hopping along the step's foot, as it didn't converge on a saddle at the top of the path."], "rates_per_second": {"about": "At 25, 100, 250 and 400 °C, for crossing one copy of that saddle from the site that its barrier counts from, by transition-state theory with no tunnelling or recrossing. Every method takes RPBE's prefactors, which treat the adatom alone, on a held slab, as a quantum harmonic oscillator. The prefactors haven't been checked against measurements, and an error of 0.1 eV in a barrier changes a rate 49-fold at 25 °C and 5.6-fold at 400 °C.", "hopping on the terrace": {"prefactor": "2.5e12, 2.5e12, 2.5e12, 2.5e12 (from vibrations of 3.0, 3.2 and 5.9 THz at the site, and 4.0 and 5.6 THz across the saddle)", "RPBE": "4.6e10, 1.0e11, 2.6e11, 4.3e11", "r²SCAN+rVV10": "1.2e11, 2.2e11, 4.5e11, 6.6e11"}, "hopping along the step's foot": {"prefactor": "2.1e12, 2.1e12, 2.1e12, 2.1e12 (from vibrations of 2.7, 4.3 and 5.8 THz at the site, and 5.4 and 6.0 THz across the saddle)", "RPBE": "6.5e6, 8.3e7, 1.5e9, 7.6e9"}, "descending by a hop": {"prefactor": "2.2e12, 2.2e12, 2.2e12, 2.2e12 (from vibrations of 2.9, 3.2 and 5.9 THz at the site, and 4.0 and 6.1 THz across the saddle)", "RPBE": "5.9e1, 7.9e3, 2.1e6, 4.6e7", "r²SCAN+rVV10": "6.2e-1, 2.1e2, 1.6e5, 6.1e6"}, "descending by exchange": {"prefactor": "2.5e12, 2.5e12, 2.5e12, 2.5e12 (assumed to be that for hopping on the terrace, so these rates may be tenfold off or more)", "note": "The barrier is under 3 kT from 400 °C in RPBE. The motion is then no longer by separate hops, and the rate is only a scale.", "RPBE": "3.3e9, 1.2e10, 5.7e10, 1.3e11", "r²SCAN+rVV10": "1.2e7, 1.4e8, 2.3e9, 1.1e10"}}, "sites_and_saddles_in_RPBE": {"terrace site": {"nearest_neighbours_A": "2 Ni at 2.29, 1 Ni at 2.30", "distance_beyond_the_edge's_row_A": -3.58, "height_over_the_edge's_row_A": 1.82, "most_displaced_atom_of_the_slab": "Ni, by 0.06 Å", "adatom's_Bader_charge_e": 0.19, "adatom's_Hirshfeld_moment_muB_along_the_top_layer's": 2.22, "change_in_the_work_function_eV": -0.37, "atoms_around_the_adatom_A": "Co 0.00 0.00 0.00; Ni 1.31 -0.40 -1.84; Ni -1.31 -0.40 -1.84; Ni 0.00 1.79 -1.44; Ni 0.00 -2.51 -2.19; Ni 2.52 1.74 -1.46; Ni -2.52 1.74 -1.46; Ni 0.00 0.70 -3.73; Ni 2.52 -2.52 -2.22; Ni -2.52 -2.52 -2.22"}, "saddle on the terrace": {"energy_over_the_terrace_site_eV": 0.103, "nearest_neighbours_A": "2 Ni at 2.24, 1 Ni at 2.60", "distance_beyond_the_edge's_row_A": -3.12, "height_over_the_edge's_row_A": 1.81, "most_displaced_atom_of_the_slab": "Ni, by 0.12 Å", "adatom's_Bader_charge_e": 0.19, "adatom's_Hirshfeld_moment_muB_along_the_top_layer's": 2.23, "change_in_the_work_function_eV": -0.36, "adatom's_rough_share_of_the_motion_along_the_path": 0.95, "atoms_around_the_adatom_A": "Co 0.00 0.00 0.00; Ni 0.78 1.40 -1.57; Ni -0.59 -0.90 -1.97; Ni -1.74 1.26 -1.46; Ni 1.93 -0.81 -1.83; Ni -0.53 3.42 -1.23; Ni -3.07 -0.83 -1.91; Ni 0.72 -2.98 -2.29; Ni 3.26 1.31 -1.54; Ni 0.72 0.25 -3.80; Ni 2.02 3.44 -1.25; Ni -1.81 -2.98 -2.30"}, "site at the brink": {"energy_over_the_terrace_site_eV": 0.001, "nearest_neighbours_A": "2 Ni at 2.29, 1 Ni at 2.32", "distance_beyond_the_edge's_row_A": -1.41, "height_over_the_edge's_row_A": 1.81, "most_displaced_atom_of_the_slab": "Ni, by 0.05 Å", "adatom's_Bader_charge_e": 0.17, "adatom's_Hirshfeld_moment_muB_along_the_top_layer's": 2.21, "change_in_the_work_function_eV": -0.35, "atoms_around_the_adatom_A": "Co 0.00 0.00 0.00; Ni -1.30 -0.41 -1.84; Ni 1.30 -0.41 -1.84; Ni 0.00 1.75 -1.52; Ni 0.00 -2.51 -2.18; Ni -2.51 1.71 -1.51; Ni 2.51 1.71 -1.51; Ni 0.00 0.73 -3.73; Ni -2.52 -2.52 -2.21; Ni 2.52 -2.52 -2.21"}, "saddle of the descent by a hop": {"energy_over_the_terrace_site_eV": 0.626, "nearest_neighbours_A": "2 Ni at 2.22", "distance_beyond_the_edge's_row_A": 1.0, "height_over_the_edge's_row_A": 1.51, "most_displaced_atom_of_the_slab": "Ni, by 0.07 Å", "adatom's_Bader_charge_e": 0.15, "adatom's_Hirshfeld_moment_muB_along_the_top_layer's": 2.29, "change_in_the_work_function_eV": -0.3, "adatom's_rough_share_of_the_motion_along_the_path": 0.97, "atoms_around_the_adatom_A": "Co 0.00 0.00 0.00; Ni -1.32 -0.71 -1.63; Ni 1.32 -0.71 -1.63; Ni 0.00 -2.79 -1.94; Ni 0.00 0.47 -3.38; Ni -3.78 -0.72 -1.66; Ni 3.78 -0.72 -1.66; Ni -1.26 2.59 -3.06; Ni 1.26 2.59 -3.06"}, "saddle of the descent by exchange": {"energy_over_the_terrace_site_eV": 0.171, "nearest_neighbours_A": "1 Ni at 2.22, 2 Ni at 2.30", "distance_beyond_the_edge's_row_A": -0.83, "height_over_the_edge's_row_A": 1.44, "most_displaced_atom_of_the_slab": "Ni, by 0.78 Å", "adatom's_Bader_charge_e": 0.13, "adatom's_Hirshfeld_moment_muB_along_the_top_layer's": 2.16, "change_in_the_work_function_eV": -0.21, "adatom's_rough_share_of_the_motion_along_the_path": 0.31, "atoms_around_the_adatom_A": "Co 0.00 0.00 0.00; Ni -0.01 1.85 -1.23; Ni 1.28 -1.09 -1.57; Ni -1.30 -1.09 -1.56; Ni 2.37 1.05 -1.23; Ni -2.40 1.06 -1.24; Ni -0.01 0.12 -3.34; Ni -0.01 -3.18 -1.95; Ni 1.30 2.27 -3.11; Ni -1.32 2.27 -3.11"}, "site at the step's foot": {"energy_over_the_terrace_site_eV": -0.726, "nearest_neighbours_A": "1 Ni at 2.34, 2 Ni at 2.40, 2 Ni at 2.43", "distance_beyond_the_edge's_row_A": 2.14, "height_over_the_edge's_row_A": -0.07, "most_displaced_atom_of_the_slab": "Ni, by 0.09 Å", "adatom's_Bader_charge_e": 0.17, "adatom's_Hirshfeld_moment_muB_along_the_top_layer's": 2.12, "change_in_the_work_function_eV": -0.08, "atoms_around_the_adatom_A": "Co 0.00 0.00 0.00; Ni 0.00 -0.97 -2.13; Ni 1.26 1.18 -1.66; Ni -1.27 1.18 -1.66; Ni 1.25 -2.06 -0.28; Ni -1.25 -2.06 -0.28; Ni 2.53 -0.93 -2.05; Ni -2.53 -0.93 -2.05; Ni 0.00 3.31 -1.32; Ni 1.26 0.09 -3.98; Ni -1.26 0.09 -3.98; Ni 1.26 -3.12 -2.49; Ni -1.26 -3.12 -2.49"}, "saddle along the step's foot": {"energy_over_the_terrace_site_eV": -0.4, "nearest_neighbours_A": "1 Ni at 2.23, 1 Ni at 2.25, 2 Ni at 2.50", "distance_beyond_the_edge's_row_A": 2.09, "height_over_the_edge's_row_A": -0.08, "most_displaced_atom_of_the_slab": "Ni, by 0.17 Å", "adatom's_Bader_charge_e": 0.22, "adatom's_Hirshfeld_moment_muB_along_the_top_layer's": 2.15, "change_in_the_work_function_eV": -0.12, "adatom's_rough_share_of_the_motion_along_the_path": 0.9, "atoms_around_the_adatom_A": "Co 0.00 0.00 0.00; Ni 0.00 1.33 -1.79; Ni 0.00 -2.23 -0.23; Ni 1.24 -0.88 -1.99; Ni -1.25 -0.88 -1.98; Ni 2.50 1.24 -1.66; Ni -2.50 1.24 -1.66; Ni 2.49 -2.07 -0.25; Ni -2.50 -2.07 -0.25; Ni 1.27 3.38 -1.33; Ni -1.27 3.38 -1.33; Ni 0.00 -3.09 -2.48; Ni 0.00 0.13 -3.97"}, "rearranged structure": {"energy_over_the_terrace_site_eV": -0.788, "nearest_neighbours_A": "1 Ni at 2.40, 1 Ni at 2.41, 1 Ni at 2.43, 1 Ni at 2.46, 1 Ni at 2.48, 1 Ni at 2.49, 1 Ni at 2.50, 1 Ni at 2.51", "distance_beyond_the_edge's_row_A": 0.05, "height_over_the_edge's_row_A": -0.01, "most_displaced_atom_of_the_slab": "Ni, by 2.45 Å, with its neighbours 1 Ni at 2.35, 1 Co at 2.40, 1 Ni at 2.43, 1 Ni at 2.47, 1 Ni at 2.48 Å", "adatom's_Bader_charge_e": 0.13, "adatom's_Hirshfeld_moment_muB_along_the_top_layer's": 1.93, "change_in_the_work_function_eV": -0.06, "atoms_around_the_adatom_A": "Co 0.00 0.00 0.00; Ni -1.20 2.05 0.35; Ni 0.00 -1.05 -2.17; Ni 1.26 1.14 -1.73; Ni -1.26 1.11 -1.80; Ni -1.25 -2.12 -0.30; Ni 1.25 -2.13 -0.30; Ni 2.50 -0.05 0.02; Ni -2.51 -0.02 0.03; Ni 2.51 -1.04 -2.17; Ni -2.52 -1.05 -2.18; Ni 0.01 3.27 -1.37"}}, "clean_surface": {"work_function_eV": {"RPBE": 4.65, "r²SCAN+rVV10": 4.72}, "largest_Hirshfeld_moment_of_an_atom_muB": {"RPBE": 0.78, "r²SCAN+rVV10": 0.9}}, "free_atom": {"moment_muB": {"RPBE": 3.0, "r²SCAN+rVV10": 3.0}}, "notes_on_the_results": {"doubts": ["The search met a structure in which the atom has gone beneath the surface, or displaced or reacted with its atoms, and which is 0.06 eV lower in RPBE. So any barriers are those of a metastable adatom. In RPBE that structure is the exchange's end."]}, "run_times": ["r²SCAN+rVV10 relaxation of a bulk metal in the DFT code (1 atoms): 9 s on 8 vCPUs (AMD EPYC).", "r²SCAN+rVV10 relaxation of a clean slab (96 atoms): 1,199 s on 16 vCPUs (AMD EPYC).", "RPBE relaxation of a bulk metal in the DFT code (1 atoms): 8 s on 8 vCPUs (AMD EPYC).", "RPBE relaxation of a clean slab, 2 runs (96 atoms): 97 to 498 s each on 16 vCPUs (AMD EPYC).", "search for sites and paths on the learned potential PET-OMat-S v1.0.0 (97 atoms): 258 s on 8 vCPUs (AMD EPYC).", "RPBE single points that steer the search in the DFT code, 8 runs (97 atoms): 211 to 616 s each on 16 vCPUs (AMD EPYC, AMD EPYC 9755, Intel Xeon, Intel Xeon 6975P-C).", "search for sites and paths on the learned potential PET-OMat-S v1.0.0, corrected to the DFT points so far, 8 runs (97 atoms): 150 to 381 s each on 8 vCPUs (AMD EPYC, Intel Xeon).", "RPBE points that settle a minimum, and its search for lower states, in the DFT code, 5 runs (97 atoms): 358 to 904 s each on 16 vCPUs (AMD EPYC, Intel Xeon).", "RPBE points that settle a saddle, and its search for lower states, in the DFT code, 4 runs (97 atoms): 782 to 1,565 s each on 16 vCPUs (AMD EPYC, Intel Xeon).", "RPBE single point of a clean slab, with the search for lower states, in the DFT code (96 atoms): 333 s on 16 vCPUs (AMD EPYC).", "RPBE states of a free atom in the DFT code (1 atoms): 30 s on 8 vCPUs (AMD EPYC).", "RPBE single points for the adatom's vibrations in the DFT code, 6 runs (97 atoms): 703 to 1,372 s each on 16 vCPUs (Intel Xeon).", "r²SCAN+rVV10 single point of a clean slab, with the search for lower states, in the DFT code (96 atoms): 935 s on 16 vCPUs (AMD EPYC).", "r²SCAN+rVV10 states of a free atom in the DFT code (1 atoms): 152 s on 8 vCPUs (AMD EPYC).", "r²SCAN+rVV10 points that settle a minimum, and its search for lower states, in the DFT code, 3 runs (97 atoms): 763 to 1,464 s each on 32 vCPUs (AMD EPYC, Intel Xeon).", "r²SCAN+rVV10 points that settle a saddle, and its search for lower states, in the DFT code, 4 runs (97 atoms): 1,336 to 13,558 s each on 32 vCPUs (AMD EPYC, Intel Xeon).", "r²SCAN+rVV10 single points that steer the search in the DFT code, 2 runs (97 atoms): 655 to 1,080 s each on 16 vCPUs (AMD EPYC).", "r²SCAN+rVV10 points that settle a saddle, and its search for lower states, in the DFT code, 2 runs (97 atoms): 749 to 795 s each on one H100."]}